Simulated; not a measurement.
{"material": "amorphous SiO₂/largely crystalline HfO₂ with an oxide layer of 75% Tm and 25% C", "family": "dipole layers between amorphous silica and largely crystalline hafnia", "design": {"dopant": "Tm", "codopant": "C", "share": 25}, "added_cations_1e14_per_cm2": {"C": 1.81, "Tm": 5.44}, "method": "Learned potentials made this structure. NEP89 quenched the two films, and PET-MAD relaxed them, and then, with every mass set to 25 u, melted the middle of the stack at 5000 K, held it at 3200 K for 4.5 ps, cooled it to 1400 K in 9 ps and then to 100 K, and relaxed it. r²SCAN in our DFT code at 500 eV (PAW, Γ point, dipole correction) then relaxed it for up to 12 steps, towards 0.12 eV/Å. Atoms tagged 0 stayed where the potentials put them, and those tagged 2 moved as one body. The undoped stacks' and crystalline oxides' values were calculated beforehand in our DFT code, with the same PAW files. A threshold shift is the vacuum step of a blank, which is the same stack with a layer of HfO₂, less this stack's. The learned potential is poor for open 4f shells, so it melted Lu in place of Tm, and only the DFT relaxation tells the two apart. There Tm is trivalent, with its 4f electrons held in the core, so their levels are left out of the gap. In trials with C alone, no chain of bonds joined the silica to the hafnia in 12 of 16 cells. The shift of such a cell is that of two separate faces with the oxide between them, and not of a bonded gate stack. About half of the carbon was free CO₂.", "check_against_measurements": "This method missed its check: for six elements, differences between mean shifts were 0.32 V off, where 0.25 was allowed and predicting no change gives 0.44. That supports a large change's direction, and not its size. The other quantities are unchecked. No measured shift was compared for C. No measured shift was compared for Tm.", "limits": "There is no silicon channel, gate metal or fixed charge, and the layer was put at the interface by hand. The potentials have no explicit long-range electrostatics. PET-MAD's energies favour large dipoles more than r²SCAN's do, so it probably exaggerates differences between layers. The slab's free faces can set its gap. The melt's height is fixed by an assumed volume for each oxide, which the added thickness mostly repeats.", "note": "This is one small glass. Its step scatters from glass to glass by 0.6 to 1.2 V, depending on the layer, so only the mean of many is a prediction. A state's shares are as our DFT code divides it among the atoms, and another division would give other shares.", "caution": "Some of these results are doubtful; see the notes after them.", "zero_of_the_shifts": "The blank only adds HfO₂ to HfO₂, which should shift nothing, yet its vacuum step lies 0.26 ± 0.05 V from that of the stack with no layer, for an unknown cause. So the zero of these shifts is unsure by about that much, and those from the blank were mostly more negative than the measured ones.", "threshold_shift_of_all_cells_V": {"mean": -0.318, "standard_error": 0.092, "cells": 124, "mean_from_the_stack_with_no_layer": -0.047}, "r2SCAN": {"vacuum_step_hafnia_less_silica_eV": -2.078, "slab_gap_eV": 2.557, "highest_filled_state_shares": {"Si": 0.06, "O": 0.94, "Hf": 0.0, "Tm": 0.0, "C": 0.0}, "lowest_empty_state_shares": {"Si": 0.0, "O": 0.39, "Hf": 0.61, "Tm": 0.0, "C": 0.0}, "threshold_shift_V": 0.245, "largest_force_left_eV_per_angstrom": 0.087, "dopants": {"C": {"effective_coordination_number": 2.94, "oxygen_bond_angstrom": 1.279, "share_of_its_oxygens_on_Si": 0.17, "share_of_its_oxygens_on_Hf": 0.33}, "Tm": {"effective_coordination_number": 5.7, "oxygen_bond_angstrom": 2.229, "share_of_its_oxygens_on_Si": 0.46, "share_of_its_oxygens_on_Hf": 0.46}}, "Si_O_Si_bridges": 42, "oxygens_on_one_Si": 12, "O_O_bonds": 0}, "structure_from_the_learned_potentials": {"cell_angstrom": [10.5, 10.5, 30.0], "elements": "Si O O O O Si O Si O O O O O O O O Si O O O O Si Si O Si Si Si Si O O O O O O O O O Si O O O Si Si O O O Si O Si Si Si Si O O Si O O O O O O O Si Si O O Si Si O Si O O Hf O O O Hf O O Hf O Hf Hf Hf O O O Hf Hf Hf O O O O O O O O O O O Hf O Hf Hf O O O Hf Hf O Hf O Hf O O O O O Hf Hf O O O O O Hf O O O O Hf Hf O Hf O O O O O O O Hf Hf Tm O O Tm O O O O O C O C O Tm O O Tm O Tm Tm O", "tags": "111110011001101000000000011101110111111111001001100110110110101100000001212111111121211212121212122122221121111111212222212221112212211122221222111111111111111111111", "positions_angstrom": [[2.715, 0.391, 11.416], [6.455, 4.643, 11.993], [7.027, 9.992, 14.902], [3.331, 7.278, 11.551], [4.06, 10.199, 10.77], [8.188, 0.898, 7.096], [1.486, 5.811, 5.447], [5.514, 10.306, 14.232], [9.496, 7.843, 12.993], [5.612, 6.841, 7.443], [10.018, 4.666, 8.706], [8.571, 3.522, 10.749], [9.877, 6.037, 14.903], [2.063, 1.444, 8.067], [8.692, 8.799, 10.715], [3.98, 1.221, 6.118], [5.26, 0.381, 6.689], [0.76, 6.857, 7.762], [5.217, 0.581, 8.289], [10.128, 4.132, 6.2], [8.543, 2.496, 7.422], [6.962, 6.324, 8.242], [1.515, 7.2, 6.356], [6.756, 0.891, 6.284], [4.861, 9.972, 9.398], [2.212, 6.156, 11.464], [9.365, 2.087, 11.001], [6.12, 3.751, 13.285], [9.312, 0.175, 6.122], [2.928, 2.0, 11.56], [8.61, 6.095, 11.292], [3.007, 4.716, 11.515], [3.102, 7.544, 6.57], [2.51, 10.148, 12.786], [5.712, 1.887, 10.757], [4.536, 9.018, 14.212], [6.244, 9.365, 10.031], [0.471, 2.476, 13.797], [1.638, 0.014, 10.283], [10.263, 1.604, 9.681], [6.749, 5.421, 9.59], [6.652, 1.343, 11.854], [1.259, 4.335, 6.16], [4.125, 8.691, 8.705], [1.421, 5.94, 10.047], [7.865, 5.227, 7.376], [2.407, 1.551, 6.437], [6.478, 9.507, 16.997], [0.129, 7.01, 13.807], [0.943, 5.465, 8.583], [9.067, 4.085, 7.455], [7.77, 9.142, 9.432], [8.202, 1.012, 11.378], [0.387, 9.993, 7.986], [8.36, 7.627, 11.853], [3.608, 2.403, 17.17], [1.448, 0.438, 5.741], [6.838, 7.725, 12.33], [1.846, 3.424, 13.454], [7.754, 7.709, 8.675], [10.384, 2.129, 12.307], [8.077, 10.421, 8.441], [7.621, 4.876, 10.876], [3.078, 3.39, 12.346], [0.643, 8.482, 5.803], [5.111, 9.277, 6.364], [0.287, 9.986, 6.363], [4.492, 8.036, 7.248], [2.027, 2.975, 5.703], [0.948, 0.635, 8.987], [1.867, 4.512, 7.663], [1.349, 1.361, 14.688], [8.506, 9.7, 23.015], [8.334, 5.974, 16.97], [4.625, 9.693, 24.501], [8.818, 2.695, 20.902], [5.024, 0.999, 20.481], [4.416, 3.479, 13.393], [8.778, 1.01, 18.941], [2.345, 6.384, 19.114], [3.521, 2.652, 20.782], [4.844, 8.115, 20.478], [0.671, 0.938, 24.112], [2.225, 9.684, 18.976], [7.39, 0.951, 22.731], [0.856, 6.123, 20.419], [6.244, 4.77, 19.156], [5.922, 0.946, 24.125], [7.74, 6.123, 18.926], [3.263, 6.184, 23.02], [3.466, 9.638, 20.886], [1.816, 9.686, 24.539], [8.827, 9.628, 20.858], [4.625, 6.187, 24.502], [3.8, 6.226, 20.832], [1.817, 6.183, 24.539], [3.57, 7.976, 18.898], [7.07, 6.199, 24.553], [1.82, 2.684, 24.538], [8.745, 6.232, 20.831], [4.675, 4.443, 22.537], [0.673, 7.936, 24.116], [4.671, 0.941, 22.54], [0.672, 4.436, 24.115], [2.389, 2.499, 18.857], [4.689, 0.97, 15.024], [4.628, 2.695, 24.494], [6.388, 7.57, 19.344], [7.569, 2.696, 18.99], [10.152, 8.006, 20.369], [1.089, 0.906, 18.732], [4.73, 4.323, 20.389], [3.186, 4.518, 19.0], [8.42, 4.337, 15.654], [9.918, 0.95, 22.528], [1.244, 5.794, 17.37], [9.922, 7.945, 22.532], [4.675, 7.936, 22.543], [9.875, 9.7, 24.486], [5.922, 4.446, 24.127], [8.508, 6.199, 23.02], [0.858, 8.079, 14.872], [7.393, 7.948, 22.735], [7.071, 2.697, 24.547], [7.068, 9.697, 24.544], [1.004, 8.005, 18.592], [10.113, 4.398, 20.512], [6.077, 2.724, 20.574], [2.144, 0.936, 22.724], [9.876, 6.194, 24.494], [7.72, 3.119, 17.025], [8.506, 2.7, 23.016], [3.261, 9.687, 23.022], [0.803, 9.684, 20.53], [10.197, 0.982, 20.332], [6.194, 1.06, 18.688], [9.92, 4.448, 22.531], [2.148, 7.934, 22.73], [7.393, 4.453, 22.736], [2.144, 4.435, 22.725], [8.925, 4.37, 18.976], [9.878, 2.696, 24.488], [5.924, 7.943, 24.129], [3.261, 2.688, 23.017], [4.934, 8.463, 12.091], [5.962, 0.02, 12.686], [8.957, 7.9, 18.735], [3.138, 2.647, 15.183], [0.842, 2.855, 20.283], [2.827, 9.891, 16.931], [1.152, 6.328, 12.724], [6.827, 2.308, 13.197], [8.516, 9.021, 16.222], [1.582, 4.611, 16.859], [9.851, 3.223, 14.686], [7.36, 9.472, 16.059], [2.332, 4.59, 15.864], [4.675, 0.544, 17.183], [3.624, 0.775, 19.053], [6.043, 9.776, 20.634], [7.521, 9.659, 19.089], [6.736, 4.447, 14.607], [10.011, 7.375, 16.704], [2.265, 9.702, 14.809], [1.136, 3.57, 17.451]]}, "structure_after_r2SCAN": {"cell_angstrom": [10.5, 10.5, 30.0], "elements": "Si O O O O Si O Si O O O O O O O O Si O O O O Si Si O Si Si Si Si O O O O O O O O O Si O O O Si Si O O O Si O Si Si Si Si O O Si O O O O O O O Si Si O O Si Si O Si O O Hf O O O Hf O O Hf O Hf Hf Hf O O O Hf Hf Hf O O O O O O O O O O O Hf O Hf Hf O O O Hf Hf O Hf O Hf O O O O O Hf Hf O O O O O Hf O O O O Hf Hf O Hf O O O O O O O Hf Hf Tm O O Tm O O O O O C O C O Tm O O Tm O Tm Tm O", "tags": "111110011001101000000000011101110111111111001001100110110110101100000001212111111121211212121212122122221121111111212222212221112212211122221222111111111111111111111", "positions_angstrom": [[2.735, 0.346, 11.386], [6.571, 4.645, 11.989], [7.21, 9.854, 14.753], [3.458, 7.211, 11.453], [4.091, 10.162, 10.78], [8.188, 0.898, 7.096], [1.486, 5.811, 5.447], [5.692, 10.218, 14.115], [9.692, 7.808, 12.896], [5.612, 6.841, 7.443], [10.018, 4.666, 8.706], [8.647, 3.516, 10.752], [10.036, 5.963, 14.791], [2.063, 1.444, 8.067], [8.764, 8.804, 10.671], [3.98, 1.221, 6.118], [5.26, 0.381, 6.689], [0.76, 6.857, 7.762], [5.217, 0.581, 8.289], [10.128, 4.132, 6.2], [8.543, 2.496, 7.422], [6.962, 6.324, 8.242], [1.515, 7.2, 6.356], [6.756, 0.891, 6.284], [4.861, 9.972, 9.398], [2.341, 6.089, 11.394], [9.438, 2.083, 10.983], [6.243, 3.707, 13.243], [9.312, 0.175, 6.122], [3.004, 1.944, 11.505], [8.733, 6.084, 11.215], [3.133, 4.648, 11.412], [3.102, 7.544, 6.57], [2.514, 10.105, 12.749], [5.775, 1.888, 10.729], [4.671, 8.965, 14.101], [6.258, 9.339, 10.016], [0.621, 2.413, 13.742], [1.648, -0.02, 10.263], [10.307, 1.632, 9.651], [6.783, 5.429, 9.602], [6.743, 1.324, 11.782], [1.259, 4.335, 6.16], [4.125, 8.691, 8.705], [1.472, 5.906, 10.032], [7.865, 5.227, 7.376], [2.407, 1.551, 6.437], [6.744, 9.408, 16.872], [0.291, 6.944, 13.717], [0.943, 5.465, 8.583], [9.067, 4.085, 7.455], [7.798, 9.14, 9.42], [8.285, 0.989, 11.31], [0.387, 9.993, 7.986], [8.51, 7.609, 11.796], [3.881, 2.323, 17.052], [1.448, 0.438, 5.741], [7.006, 7.685, 12.325], [1.982, 3.366, 13.386], [7.754, 7.709, 8.675], [10.481, 2.085, 12.271], [8.077, 10.421, 8.441], [7.71, 4.877, 10.848], [3.202, 3.338, 12.266], [0.643, 8.482, 5.803], [5.111, 9.277, 6.364], [0.287, 9.986, 6.363], [4.492, 8.036, 7.248], [2.027, 2.975, 5.703], [0.948, 0.635, 8.987], [1.867, 4.512, 7.663], [1.502, 1.306, 14.637], [8.888, 9.607, 22.892], [8.589, 5.891, 16.884], [5.007, 9.6, 24.378], [9.173, 2.604, 20.786], [5.372, 0.912, 20.355], [4.543, 3.426, 13.314], [9.124, 0.923, 18.817], [2.678, 6.294, 18.981], [3.871, 2.561, 20.667], [5.183, 8.025, 20.354], [1.053, 0.845, 23.988], [2.564, 9.595, 18.87], [7.773, 0.858, 22.608], [1.209, 6.027, 20.299], [6.565, 4.715, 19.071], [6.304, 0.853, 24.002], [8.064, 6.033, 18.829], [3.645, 6.091, 22.897], [3.819, 9.55, 20.771], [2.198, 9.593, 24.416], [9.174, 9.532, 20.732], [5.007, 6.094, 24.379], [4.138, 6.14, 20.713], [2.199, 6.09, 24.416], [3.91, 7.888, 18.776], [7.452, 6.106, 24.43], [2.202, 2.591, 24.415], [9.102, 6.144, 20.719], [5.057, 4.35, 22.414], [1.055, 7.843, 23.993], [5.053, 0.848, 22.416], [1.054, 4.343, 23.992], [2.721, 2.412, 18.748], [4.899, 0.898, 14.908], [5.01, 2.602, 24.371], [6.733, 7.502, 19.238], [7.908, 2.597, 18.874], [10.5, 7.919, 20.245], [1.426, 0.818, 18.625], [5.06, 4.242, 20.27], [3.524, 4.431, 18.879], [8.593, 4.292, 15.547], [10.3, 0.857, 22.405], [1.494, 5.714, 17.291], [10.304, 7.852, 22.409], [5.057, 7.842, 22.42], [10.257, 9.606, 24.363], [6.304, 4.353, 24.004], [8.89, 6.106, 22.897], [1.034, 7.987, 14.802], [7.775, 7.854, 22.612], [7.453, 2.604, 24.424], [7.45, 9.604, 24.421], [1.34, 7.922, 18.496], [10.467, 4.308, 20.38], [6.417, 2.641, 20.443], [2.526, 0.843, 22.6], [10.258, 6.101, 24.37], [7.968, 3.053, 16.934], [8.888, 2.607, 22.893], [3.643, 9.594, 22.899], [1.149, 9.598, 20.423], [10.54, 0.896, 20.206], [6.532, 0.958, 18.565], [10.302, 4.355, 22.408], [2.531, 7.841, 22.607], [7.775, 4.36, 22.613], [2.527, 4.342, 22.602], [9.253, 4.281, 18.867], [10.261, 2.603, 24.365], [6.306, 7.85, 24.006], [3.643, 2.594, 22.894], [5.095, 8.384, 11.97], [6.105, -0.037, 12.578], [9.293, 7.811, 18.612], [3.317, 2.554, 15.074], [1.187, 2.756, 20.19], [3.13, 9.824, 16.838], [1.326, 6.24, 12.682], [6.948, 2.266, 13.139], [8.746, 8.894, 16.036], [1.835, 4.532, 16.781], [10.018, 3.164, 14.642], [7.589, 9.35, 15.903], [2.563, 4.511, 15.773], [4.986, 0.478, 17.062], [3.957, 0.689, 18.942], [6.381, 9.69, 20.512], [7.849, 9.56, 18.957], [6.852, 4.382, 14.582], [10.271, 7.281, 16.598], [2.455, 9.613, 14.75], [1.416, 3.493, 17.399]]}, "notes_on_the_results": {"known_limit": "Where our DFT code holds a lanthanide's 4f shell in the core, it uses pslibrary's PAW files with an added f projector. That projector was set by agreement with VASP, so a repeat in VASP isn't wholly independent. "}, "run_times": ["melt and quench of 2 cells with the learned potential PET-MAD, 64 runs (165 atoms): 2,733 to 6,020 s each on 4 vCPUs (AMD EPYC).", "r²SCAN relaxation in our DFT code, 126 runs (165 atoms): 150 to 1,183 s each on 16 vCPUs (AMD EPYC, Intel Xeon).", "HSE06 single point in our DFT code, 4 runs (165 atoms): 540 to 1,807 s each on 16 vCPUs (AMD EPYC, Intel Xeon)."]}